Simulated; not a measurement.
{"formula": "ZrNi5", "space_group": "P6/mmm", "property": "plasma frequency and Fermi velocity", "method": {"name": "r²SCAN", "program": "Our DFT code and BoltzTraP2 26.3.1", "known_error": "In our tests on 28 metals, its plasma frequencies missed the measured ones by 13% in the median and were mostly too high, most of all in the magnets Fe and FeSn, at 1.7 and 2.6 times the measured."}, "notes": ["BoltzTraP2 interpolated the bands from 572 irreducible k-points. The sums over the Fermi surface are at 300 K, without spin–orbit coupling. The plasma frequency is Drude's, unscreened. All electrons are taken to have one mean free path λ, which isn't calculated. Correlations that make electrons heavier are left out.", "These are the figures of the magnetic order that is given, and can change much with that order."], "caution": "The crystal's structure or ground state is in some doubt; see the notes after the results.", "structure": {"cell": {"a": 4.704, "c": 3.911}, "sites": [["Zr", "1a", 0, 0, 0], ["Ni", "2c", "1/3", "2/3", 0], ["Ni", "3g", 0.5, 0, 0.5]], "relaxed_in": "r²SCAN", "starting_structure": "a calculated one from the Alexandria database"}, "values": {"plasma_frequency_eV": 4.13, "rms_fermi_velocity_1e5_m_per_s": 3.13, "resistivity_times_mean_free_path_1e-16_ohm_m2": 10.1, "lowest_plasma_frequency_eV": 3.86, "highest_plasma_frequency_eV": 4.61, "resistivity_times_mean_free_path_along_best_axis_1e-16_ohm_m2": 7.86, "resistivity_times_mean_free_path_along_worst_axis_1e-16_ohm_m2": 11.7, "spin_polarisation_of_current_percent": 2}, "ground_state": {"method": "r²SCAN", "program": "our DFT code", "energy_above_hull_meV_per_atom": 30, "magnetic_order": "ferromagnetic"}, "repeats": [{"of": "a sum over the Fermi surface", "report": ["Fermi surface at 300 K, on the structure that our DFT code relaxed, by BoltzTraP2 on VASP's bands in r²SCAN without spin–orbit coupling.", "The plasma frequency is 3.85 eV in the ab plane and 4.57 along c, with a root mean square of 4.10. The root-mean-square velocity is 3.12 × 10⁵ m/s.", "With one mean free path for all electrons, the resistivity times that path is 11.8 × 10⁻¹⁶ Ω m² in the ab plane and 8.00 along c, with a harmonic mean of 10.2.", "The mean plasma frequency is 2.93 eV for the majority spin and 2.87 eV for the minority spin, which add in squares. In this sum the two have 0.21 and 0.62 states per eV and atom, with root-mean-square velocities of 4.43 and 2.53 × 10⁵ m/s. With one relaxation time, the current's spin polarisation is 2%, in favour of the majority spin.", "Each run chooses its own uniform k-mesh, which here has 9,600 points, so part of any difference from another run may be the mesh's."], "run_times": {"this_calculation": ["BoltzTraP2, band interpolation and Boltzmann transport, 3 runs (6 atoms, 16 bands): from 9 s (98 irreducible k-points) to 14 s (572 irreducible k-points) on 4 vCPUs (AMD EPYC), summing to 32 s."]}}], "notes_on_the_results": {"notes": ["The plasma frequency is 3.86 eV in the ab plane and 4.61 along c, with a root mean square of 4.13.", "The resistivity times λ is 11.7 × 10⁻¹⁶ Ω m² in the ab plane and 7.86 along c, with a harmonic mean of 10.1.", "The mean plasma frequency is 2.94 eV for the majority spin and 2.89 eV for the minority spin, which add in squares. In these sums the two spins have 0.21 and 0.62 states per eV and atom, with root-mean-square velocities of 4.44 and 2.53 × 10⁵ m/s. With one relaxation time, the current's spin polarisation is 2%, in favour of the majority spin.", "The remaining notes are on the crystal's structure and ground state.", "The crystal lies 30 meV per atom above another structure of this formula, one from the Materials Project in space group F-43m.", "DFT often gives a metal weak moments that the real one lacks, so this one's may not be real."]}, "run_times": {"this_property": ["Our DFT code, r²SCAN single point with band energies (6 atoms, 1,404 k-points, bands at 98 k-points, spin-polarised): 27 s on 4 vCPUs (Intel Xeon).", "Our DFT code, r²SCAN single point with band energies, 4 runs (6 atoms, 1,404 k-points, spin-polarised): from 11 s (bands at 216 k-points) to 17 s (bands at 320 k-points) on 16 vCPUs (AMD EPYC), summing to 57 s.", "BoltzTraP2, band interpolation and Boltzmann transport, 3 runs (6 atoms, 16 bands): from 8 s (98 irreducible k-points) to 13 s (572 irreducible k-points) on 4 vCPUs (AMD EPYC), summing to 30 s.", "Together these used 19 vCPU-minutes."]}}